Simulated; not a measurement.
{"series": "Loss of H from MH4 as a radical, in the gas", "what_changes": "the central atom, M", "about": "These values are gathered from the members' own records, and the series may have further members that aren't given here. A pair of members is compared in the methods that have both. The methods disagree on it if two put it in opposite orders, each by more than any stated margin, and it's otherwise too close to tell if one is within that margin. Signs are counted likewise. A percentage is null where the mean size is within the margin. Agreement between methods doesn't show that they're right.", "quantities": [{"quantity": "the reaction's enthalpy at 298 K, in kJ/mol", "methods_and_checks": [{"for": ["TiH4", "ZrH4", "HfH4", "VH4", "TaH4", "MoH4"], "about": "Single points, in Gaussian bases, on PBE0-D3(BJ) structures, with shared vibrational and spin–orbit terms. CCSD(T) is in a triple-zeta basis, with MP2's correction to quadruple zeta. A member may never have been made. The check that follows covers only the members that are marked as within it. On 30 measured transition metals' bond enthalpies (nearly all to F, Cl or methyl, and none of them to Zr or Hf), ωB97M-V is off by a mean of 18 kJ/mol (4.8%), and passes the marks that were set beforehand."}, {"for": ["CH4", "SiH4", "GeH4", "PbH4"], "about": "Single points, in Gaussian bases, on PBE0-D3(BJ) structures, with shared vibrational and spin–orbit terms. CCSD(T) is in a triple-zeta basis, with MP2's correction to quadruple zeta. A member may never have been made. The check that follows covers only the members that are marked as within it. On 36 measured main-group bond enthalpies (nearly all to H, halogens or alkyls, and none of them to Ga or In), ωB97M-V is off by a mean of 10 kJ/mol (3.1%), and passes the marks that were set beforehand."}], "members": [{"member": "TiH4", "ωB97M-V": 224.4, "PBE0-D3(BJ)": 218.7, "r²SCAN-D4": 241.4, "ωB97M(2)": 223.3, "CCSD(T)": 235.5}, {"member": "ZrH4", "ωB97M-V": 304.5, "PBE0-D3(BJ)": 291.1, "r²SCAN-D4": 295.1, "ωB97M(2)": 300.3, "CCSD(T)": 306.7}, {"member": "HfH4", "ωB97M-V": 333.1, "PBE0-D3(BJ)": 318.0, "r²SCAN-D4": 320.9, "ωB97M(2)": 330.6, "CCSD(T)": 333.7}, {"member": "VH4", "note": "CCSD(T) is unsure for VH4, whose T1 diagnostic is 0.046. CCSD(T) is unsure for VH3, whose T1 diagnostic is 0.048.", "ωB97M-V": 161.0, "PBE0-D3(BJ)": 155.7, "r²SCAN-D4": 178.4, "ωB97M(2)": 171.9, "CCSD(T)": 178.0}, {"member": "TaH4", "note": "TaH3 has a degenerate ground state, whose spin–orbit lowering (about 10 kJ/mol to first order) is treated only roughly, and may be missed in part or wholly. Every method shares that error. The DFT code warned of TaH4 in CCSD(T) (reference not lowest), so that method's value is less sure.", "ωB97M-V": 306.2, "PBE0-D3(BJ)": 292.2, "r²SCAN-D4": 296.0, "ωB97M(2)": 301.9, "CCSD(T)": 302.7}, {"member": "MoH4", "ωB97M-V": 243.3, "PBE0-D3(BJ)": 233.8, "r²SCAN-D4": 247.3, "ωB97M(2)": 241.4, "CCSD(T)": 243.9}, {"member": "CH4", "note": "It's within the check.", "ωB97M-V": 438.7, "PBE0-D3(BJ)": 426.1, "r²SCAN-D4": 419.3, "ωB97M(2)": 440.6, "CCSD(T)": 436.2}, {"member": "SiH4", "note": "It's within the check.", "ωB97M-V": 386.8, "PBE0-D3(BJ)": 365.3, "r²SCAN-D4": 366.0, "ωB97M(2)": 386.2, "CCSD(T)": 383.6}, {"member": "GeH4", "note": "It's within the check.", "ωB97M-V": 350.8, "PBE0-D3(BJ)": 341.4, "r²SCAN-D4": 343.3, "ωB97M(2)": 356.0, "CCSD(T)": 356.4}, {"member": "PbH4", "note": "It's within the check.", "ωB97M-V": 280.5, "PBE0-D3(BJ)": 269.4, "r²SCAN-D4": 267.9, "ωB97M(2)": 282.5, "CCSD(T)": 281.7}], "agreement": {"margin": 4.0, "all methods": {"on_each_member's_sign": {"agree": 10, "disagree": 0}, "on_each_pair's_order": {"agree": 44, "disagree": 0, "too_close_to_tell": 1}}, "PBE0-D3(BJ) against ωB97M-V": {"on_each_member's_sign": {"agree": 10, "disagree": 0}, "on_each_pair's_order": {"agree": 44, "disagree": 0, "too_close_to_tell": 1}, "mean_difference": -11.8, "mean_absolute_difference_as_percent_of_the_mean_size": 3.9, "mean_absolute_difference_in_changes_between_members_as_percent_of_their_mean_size": 5.7}, "r²SCAN-D4 against ωB97M-V": {"on_each_member's_sign": {"agree": 10, "disagree": 0}, "on_each_pair's_order": {"agree": 44, "disagree": 0, "too_close_to_tell": 1}, "mean_difference": -5.37, "mean_absolute_difference_as_percent_of_the_mean_size": 4.3, "mean_absolute_difference_in_changes_between_members_as_percent_of_their_mean_size": 16.1}, "ωB97M(2) against ωB97M-V": {"on_each_member's_sign": {"agree": 10, "disagree": 0}, "on_each_pair's_order": {"agree": 44, "disagree": 0, "too_close_to_tell": 1}, "mean_difference": 0.54, "mean_absolute_difference_as_percent_of_the_mean_size": 1.1, "mean_absolute_difference_in_changes_between_members_as_percent_of_their_mean_size": 5.5}, "CCSD(T) against ωB97M-V": {"on_each_member's_sign": {"agree": 10, "disagree": 0}, "on_each_pair's_order": {"agree": 44, "disagree": 0, "too_close_to_tell": 1}, "mean_difference": 2.91, "mean_absolute_difference_as_percent_of_the_mean_size": 1.6, "mean_absolute_difference_in_changes_between_members_as_percent_of_their_mean_size": 7.6}}}, {"quantity": "the length of the bond that breaks, in Å", "methods_and_checks": ["Relaxed in PBE0-D3(BJ), in the DFT code. On 33 measured gas-phase bond lengths, PBE0-D3(BJ) is off by a mean of 0.009 Å (0.5%), and passes the marks that were set beforehand."], "members": [{"member": "TiH4", "PBE0-D3(BJ)": 1.694}, {"member": "ZrH4", "PBE0-D3(BJ)": 1.843}, {"member": "HfH4", "PBE0-D3(BJ)": 1.832}, {"member": "VH4", "PBE0-D3(BJ)": 1.635}, {"member": "TaH4", "PBE0-D3(BJ)": 1.76}, {"member": "MoH4", "PBE0-D3(BJ)": 1.687}, {"member": "CH4", "PBE0-D3(BJ)": 1.089}, {"member": "SiH4", "PBE0-D3(BJ)": 1.484}, {"member": "GeH4", "PBE0-D3(BJ)": 1.525}, {"member": "PbH4", "PBE0-D3(BJ)": 1.747}]}]}